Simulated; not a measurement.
{"title": "On HfF₄(100) with one added HfF₄ unit, SiHCl(CH₃)₂ hands one Cl to one Hf atom, and leaves with one of the surface's halogen atoms", "sort": "barrier of a ligand exchange", "process": "A model of a step in thermal atomic layer etching. Materials and reagents are varied systematically, so this pair needn't be a known or workable etch.", "equation": "F* + SiHCl(CH₃)₂ → Cl* + SiHF(CH₃)₂", "notation": "A star marks what is bound to the surface. Each gas is the one written molecule, though some would condense or form dimers, as those of Al and Ga do strongly.", "surface": "HfF₄(100) with one added HfF₄ unit. The reacting atom is the added Hf. It starts with 6 F as neighbours, of which 2 F are terminal. Only paths that hand the ligand to that atom were searched. A deeper search found a form 0.09 eV lower in r²SCAN+rVV10, from which no path was sought.", "series": [{"series": "On fluorides and fluorinated surfaces, SiHCl(CH₃)₂ hands one Cl to a metal atom, and leaves with one of the surface's halogen atoms", "what_changes": "the surface", "here": "HfF₄(100) with one added HfF₄ unit"}, {"series": "On surfaces of HfF₄, SiHCl(CH₃)₂ hands one Cl to a metal atom, and leaves with one of the surface's halogen atoms", "what_changes": "the face or the site", "here": "HfF₄(100) with one added HfF₄ unit"}, {"series": "On HfF₄(100) with one added HfF₄ unit, a reagent hands one Cl to one Hf atom, and leaves with one of the surface's halogen atoms", "what_changes": "the reagent", "here": "SiHCl(CH₃)₂"}, {"series": "On HfF₄(100) with one added HfF₄ unit, a compound of Si hands one Cl to one Hf atom, and leaves with one of the surface's halogen atoms", "what_changes": "the ligands that stay", "here": "SiHCl(CH₃)₂"}], "method": {"slab": "The slab was cut from the crystal, at r²SCAN+rVV10's lattice, as a stoichiometric and nonpolar one whose ending the learned potential PET-MAD chose. Both its sides were relaxed in r²SCAN+rVV10 before its lowest atoms were held. One formula unit was then put on top, in the lowest place that the potential found, as a model of a rough surface. A search with that potential then led to a lower form of its top, which DFT confirmed and relaxed. For this record DFT relaxed all but the 54 held atoms of the slab's 165 (Hf₃₃F₁₃₂), in a periodic cell of 12.51 by 12.51 Å at 104° (1.52 nm²) that is 32.5 Å high.", "dft": "Plane-wave PAW DFT, with a cutoff of 570 eV (around which the plane waves fade out), the Γ point alone, Gaussian smearing of 0.02 eV and a dipole correction. Each gas is one molecule in a box, at the same cutoff. Structures were converged on r²SCAN+rVV10's own forces, to 0.03 eV/Å unless a doubt says otherwise, by our optimiser, in which a learned potential only chooses the next point. Each energy is then a single point with a search for lower electronic states, magnetic ones included. The values in HSE06-D3(BJ), rev-vdW-DF2, RPBE and ωB97M-V are such single points on r²SCAN+rVV10's structures, and not those methods' own minima or saddles. RPBE has no dispersion term, so can put a state that dispersion binds, as it does a large adsorbed molecule, far too high.", "search": "Paths were searched with the potential PET-MAD (PET-MAD-S 1.6, learned from r²SCAN without spin), with D3(BJ) added. From 14 choices of reacting atoms it relaxed 224 poses with the bonds half made, tried to climb from 42 of them to saddles, and drove the bonds from 20 other starts, and found 27 paths, repeats included. The choices were of these sorts: Si goes to a terminal F of the same Hf atom; Si goes to a terminal F that isn't bonded to that Hf atom; Si goes to a bridging F of the same Hf atom; Si goes to a bridging F that isn't bonded to that Hf atom. 5 of the lowest paths were then tried in the DFT run that gave the path that was first chosen. Each saddle has a negative curvature in DFT, and was followed down on both sides. A lower path, or another reaction altogether, may exist. Any barrier between the gas and the path's start wasn't searched for in DFT. Where a path's products lie above its saddle, it was ranked mostly by their energy in the potential. The potential also searched for deeper bound states, from about 30 starts in which the ligand had already passed. DFT relaxed the adsorbed complex from a given start, which came from this gas on another form of this face. DFT relaxed the surface after the step from a given start, which was a minimum of the path that was first chosen. DFT relaxed the deeper bound state itself from a given start, which came from this gas on another form of this face.", "zero_point_terms": "They are harmonic, from the vibrations of 18 atoms at and around the reacting bonds, with all the others held.", "warnings": "The optimiser's points go through the program's interface for dynamics, which can warn of a trajectory's energy whenever the search jumps to an unrelated structure. A real change of electronic state at a given structure shows against its single point, and is then listed as a doubt."}, "known_errors": ["This sort missed our check against the temperatures at which chlorosilanes begin to exchange Cl for F on fluoride powders, which tests only an order. Over 14 cases, the path's highest point over the free reagent in r²SCAN+rVV10 put 16 of 22 like pairs (73%) in the measured order, where the mark was 75% and chance gives 50%. No other reagent or sort of surface was tested. Si(CH₃)₄, which doesn't react, lay above SiCl₄ on 5 of the 5 fluorides that have both values, where the mark was 5 of 6. No single step's measured barrier was found.", "A search with twice the effort and another seed led DFT to a highest saddle or a product over 0.1 eV lower in 8 of 28 repeated cases (by up to 1.19 eV), and to another sort of outcome in 3. On bare oxides alone, it found a lower one in 4 of 7. A finer k-mesh changed 14 cases' energies by 0.003 eV on average (0.4% of their mean size), and by at most 0.01.", "Molecules and crystals passed our check of the changes between like cases, against measured or tabulated enthalpies, which include the vibrations that these energies lack. r²SCAN+rVV10's mean errors, with their shares of the enthalpies' mean size, were 0.17 eV (5%) for 19 sublimations of halides, 0.10 eV (9%) for 13 gaseous dimers and adducts, 0.31 eV (33%) for 9 gas reactions that each exchange two to four F for Cl (half of it from InF₃ alone) and 0.33 eV (35%) for 4 reactions that form gaseous acetylacetonates. In the first two groups its values mostly lie above the enthalpies. On r²SCAN+rVV10's structures the four shares were 4, 8, 50 and 52% in HSE06-D3(BJ); 11, 10, 39 and 46% in rev-vdW-DF2; 43, 42, 41 and 53% in RPBE; 4, 5, 35 and 24% in ωB97M-V.", "Energies are electronic ones, extrapolated to no smearing, with no zero-point, thermal or entropy terms and no spin–orbit coupling. They hold for this slab and coverage, and the slab's size wasn't varied for this case."], "doubts": ["Some of these results are doubtful; see the notes after them."], "reacting_bonds": {"site_and_mechanism": "Si goes to a terminal F of the same Hf atom", "bonds_to_form": ["Cl168–Hf161", "Si166–F165"], "bonds_to_break": ["Si166–Cl168"], "bonds_free_to_break_or_stay": ["F165–Hf161"]}, "outcome": "One saddle was found on the path. This path's largest rise is from the adsorbed complex to the products apart. Off this path, a larger rise is the leaving molecule's desorption (with any later settling of the surface), after the exchange, from the most strongly bound state that was found. ", "values": [{"quantity": "barrier", "definition": "The energy of the saddle less that of the adsorbed complex. The path itself starts 0.30 eV above the latter, and no barrier between those two was calculated.", "eV": {"r²SCAN+rVV10": 0.84, "HSE06-D3(BJ)": 0.83, "rev-vdW-DF2": 0.74, "RPBE": 0.38, "ωB97M-V": 0.85}, "agreement": "The slab's 4 methods with dispersion span 0.11 eV, or 13% of r²SCAN+rVV10's value.", "zero_point_term_to_add_eV": {"r²SCAN+rVV10": 0.0}}, {"quantity": "saddle's energy from the gas", "definition": "The energy of the saddle less that of the reactants apart. It's negative where the saddle lies below the gas's level.", "eV": {"r²SCAN+rVV10": -0.2, "HSE06-D3(BJ)": -0.15, "rev-vdW-DF2": -0.05, "RPBE": 0.69, "ωB97M-V": -0.21}, "agreement": "The slab's 4 methods with dispersion agree on the sign, and span 0.16 eV, or 80% of r²SCAN+rVV10's value. RPBE, without dispersion, has the opposite sign to r²SCAN+rVV10.", "zero_point_term_to_add_eV": {"r²SCAN+rVV10": 0.04}}, {"quantity": "reverse barrier", "definition": "The energy of the saddle less that of the path's end.", "eV": {"r²SCAN+rVV10": 0.76, "HSE06-D3(BJ)": 0.8, "rev-vdW-DF2": 0.69, "RPBE": 0.72, "ωB97M-V": 0.76}, "agreement": "The slab's 4 methods with dispersion span 0.11 eV, or 14% of r²SCAN+rVV10's value.", "zero_point_term_to_add_eV": {"r²SCAN+rVV10": -0.01}}, {"quantity": "largest rise", "definition": "Each method's own largest rise from one state to a later one, between the reactants and the products, among the path's states that it calculated. In r²SCAN+rVV10 it's from the adsorbed complex to the products apart.", "eV": {"r²SCAN+rVV10": 0.9, "HSE06-D3(BJ)": 0.85, "rev-vdW-DF2": 0.74, "RPBE": 0.69, "ωB97M-V": 0.92}, "agreement": "The slab's 4 methods with dispersion span 0.18 eV, or 20% of r²SCAN+rVV10's value.", "zero_point_term_to_add_eV": {"r²SCAN+rVV10": -0.03}}, {"quantity": "adsorption energy", "definition": "The energy of the adsorbed complex less that of the reactants apart. It's negative where the gas binds, before it reacts. The whole face wasn't searched.", "eV": {"r²SCAN+rVV10": -1.04, "HSE06-D3(BJ)": -0.98, "rev-vdW-DF2": -0.79, "RPBE": 0.3, "ωB97M-V": -1.06}, "agreement": "The slab's 4 methods with dispersion agree on the sign, and span 0.27 eV, or 26% of r²SCAN+rVV10's value. RPBE, without dispersion, has the opposite sign to r²SCAN+rVV10.", "zero_point_term_to_add_eV": {"r²SCAN+rVV10": 0.03}}, {"quantity": "reaction energy", "definition": "The energy of the products apart less that of the reactants apart. It's negative where the step releases energy. The surface after is the lowest of 2 relaxed forms.", "eV": {"r²SCAN+rVV10": -0.14, "HSE06-D3(BJ)": -0.13, "rev-vdW-DF2": -0.09, "RPBE": 0.01, "ωB97M-V": -0.14}, "agreement": "The slab's 4 methods with dispersion agree on the sign, and span 0.05 eV, or 36% of r²SCAN+rVV10's value.", "zero_point_term_to_add_eV": {"r²SCAN+rVV10": 0.0}}, {"quantity": "reaction energy before anything leaves", "definition": "The energy of the path's end less that of the reactants apart.", "eV": {"r²SCAN+rVV10": -0.96, "HSE06-D3(BJ)": -0.94, "rev-vdW-DF2": -0.74, "RPBE": -0.04, "ωB97M-V": -0.97}, "agreement": "The slab's 4 methods with dispersion agree on the sign, and span 0.23 eV, or 24% of r²SCAN+rVV10's value. RPBE, without dispersion, has the same sign as r²SCAN+rVV10.", "zero_point_term_to_add_eV": {"r²SCAN+rVV10": 0.05}}, {"quantity": "desorption energy of what leaves", "definition": "The energy of the products apart less that of the path's end. It includes the surface's relaxation afterwards, and no barrier to it was searched for.", "eV": {"r²SCAN+rVV10": 0.82, "HSE06-D3(BJ)": 0.82, "rev-vdW-DF2": 0.65, "RPBE": 0.04, "ωB97M-V": 0.83}, "agreement": "The slab's 4 methods with dispersion agree on the sign, and span 0.18 eV, or 22% of r²SCAN+rVV10's value. RPBE, without dispersion, has the same sign as r²SCAN+rVV10.", "zero_point_term_to_add_eV": {"r²SCAN+rVV10": -0.05}}, {"quantity": "reaction energy once the surface has settled", "definition": "The same equation's energy, with the surface after in the lowest form that was found for the ligand on that atom. It was relaxed by DFT, at a cutoff of 570 eV throughout, and no path to it was calculated. This record's doubts don't cover that form. It counts from the lower form of the starting surface, and not from the path's own. Any moves count from a rebuilt surface, 0.09 eV below the prepared one in r²SCAN+rVV10, in which the Hf atom has 6 F as neighbours. r²SCAN+rVV10 chose those forms, and in rev-vdW-DF2, RPBE and HSE06-D3(BJ) the path's own starting surface is lower, and in rev-vdW-DF2 and RPBE the path's own product is lower.", "eV": {"r²SCAN+rVV10": -0.17, "rev-vdW-DF2": -0.11, "RPBE": -0.04, "HSE06-D3(BJ)": -0.16, "ωB97M-V": -0.16}, "agreement": "The slab's 4 methods with dispersion agree on the sign, and span 0.06 eV, or 35% of r²SCAN+rVV10's value. RPBE, without dispersion, has the same sign as r²SCAN+rVV10."}, {"quantity": "energy of the deepest bound state that was found", "definition": "From the reactants apart. DFT relaxed it from a given start. The way into it wasn't calculated. In it the exchange is done, and the molecule that is to leave is still adsorbed. It has the bonds Hf30–F162 2.21, Hf161–Cl168 2.34, F162–Si166 1.71, Si166–H167 1.48, Si166–C169 1.84 and Si166–C173 1.84 Å.", "eV": {"r²SCAN+rVV10": -1.41, "HSE06-D3(BJ)": -1.3, "rev-vdW-DF2": -1.06, "RPBE": 0.07, "ωB97M-V": -1.42}, "agreement": "The slab's 4 methods with dispersion agree on the sign, and span 0.36 eV, or 26% of r²SCAN+rVV10's value. RPBE, without dispersion, has the opposite sign to r²SCAN+rVV10."}, {"quantity": "rise from that state", "definition": "The energy of the leaving gas and the surface after the step, less that state's. It is the leaving molecule's desorption (with any later settling of the surface), after the exchange, from the most strongly bound state that was found. It matters only if the molecule reaches that state. The other values count from the path's own states.", "eV": {"r²SCAN+rVV10": 1.27, "HSE06-D3(BJ)": 1.17, "rev-vdW-DF2": 0.97, "RPBE": -0.07, "ωB97M-V": 1.28}, "agreement": "The slab's 4 methods with dispersion span 0.31 eV, or 24% of r²SCAN+rVV10's value. RPBE, without dispersion, has the opposite sign to r²SCAN+rVV10."}], "rate_constants": {"about": "log₁₀ of rates in s⁻¹ over one saddle at one site, by harmonic transition-state theory. Each takes its method's energies, and r²SCAN+rVV10's quantum vibrations of the atoms that the zero-point terms cover, with those under 50 cm⁻¹ raised to that. The spread is that of the methods with dispersion. It isn't the whole error, since tunnelling, other paths, anharmonic motion and the other atoms' entropy are left out. None is given where a barrier is too low for the theory, or from a molecule that the method binds by under 3kT. They haven't been checked against measurements, and aren't rates of growth or etching.", "tables": [{"of": "From the gas over the saddle. It's for a free site and an ideal gas at 1 Torr, and holds while adsorbed molecules mostly desorb again. None is given where they would mostly fill the site.", "rates": [{"celsius": 150, "log10_per_second": {"r²SCAN+rVV10": 1.4, "HSE06-D3(BJ)": 0.8, "rev-vdW-DF2": -0.3, "RPBE": -9.1, "ωB97M-V": 1.5}, "spread_in_decades": 1.8}, {"celsius": 250, "log10_per_second": {"r²SCAN+rVV10": 1.1, "HSE06-D3(BJ)": 0.6, "rev-vdW-DF2": -0.3, "RPBE": -7.4, "ωB97M-V": 1.2}, "spread_in_decades": 1.5}, {"celsius": 350, "log10_per_second": {"r²SCAN+rVV10": 1.0, "HSE06-D3(BJ)": 0.6, "rev-vdW-DF2": -0.2, "RPBE": -6.2, "ωB97M-V": 1.1}, "spread_in_decades": 1.3}]}, {"of": "From the adsorbed complex over the saddle. The molecule can desorb instead, so this doesn't rank gases by how readily they react.", "rates": [{"celsius": 150, "log10_per_second": {"r²SCAN+rVV10": 2.0, "HSE06-D3(BJ)": 2.1, "rev-vdW-DF2": 3.2, "RPBE": null, "ωB97M-V": 1.8}, "spread_in_decades": 1.4}, {"celsius": 250, "log10_per_second": {"r²SCAN+rVV10": 3.9, "HSE06-D3(BJ)": 4.0, "rev-vdW-DF2": 4.9, "RPBE": null, "ωB97M-V": 3.8}, "spread_in_decades": 1.1}, {"celsius": 350, "log10_per_second": {"r²SCAN+rVV10": 5.2, "HSE06-D3(BJ)": 5.3, "rev-vdW-DF2": 6.0, "RPBE": null, "ωB97M-V": 5.1}, "spread_in_decades": 0.9}]}, {"of": "Backwards from the path's end over the saddle. The molecule can desorb instead, so this doesn't rank gases by how readily they react.", "rates": [{"celsius": 150, "log10_per_second": {"r²SCAN+rVV10": 3.4, "HSE06-D3(BJ)": 3.0, "rev-vdW-DF2": 4.3, "RPBE": null, "ωB97M-V": 3.4}, "spread_in_decades": 1.3}, {"celsius": 250, "log10_per_second": {"r²SCAN+rVV10": 5.1, "HSE06-D3(BJ)": 4.8, "rev-vdW-DF2": 5.8, "RPBE": null, "ωB97M-V": 5.1}, "spread_in_decades": 1.0}, {"celsius": 350, "log10_per_second": {"r²SCAN+rVV10": 6.3, "HSE06-D3(BJ)": 6.0, "rev-vdW-DF2": 6.9, "RPBE": null, "ωB97M-V": 6.3}, "spread_in_decades": 0.9}]}]}, "states": {"about": "All of these are r²SCAN+rVV10's, unless a key names another method. An atom's number is its place in the cell, and a bonded neighbour is any atom within about 1.3 times the sum of the covalent radii, which at a saddle can be a mere contact. Energies count from the surface before the step, with any arriving gas far away. An imaginary wavenumber is from DFT's curvature along a direction that the optimiser's model gave, so its size is a lower limit. A slab's gap and edges are those of the whole thin slab at its k-points, surface states and underside included, so they aren't the material's own. Where a molecule has no bound empty level, its LUMO is a state of its box. The dipole is the whole cell's, and is positive where its positive end is on top.", "in_order": [{"state": "the surface before the step", "is": "a minimum", "lengths_Å": {"F165–Hf161": 1.87}, "bonded_neighbours_Å": {"Hf161": "F165 1.87, F162 1.88, F163 2.07, F150 2.08, F164 2.13, F144 2.15", "F165": "Hf161 1.87"}, "bader_charges_e": {"Hf161": 2.89, "F165": -0.67}, "gap_eV": {"r²SCAN+rVV10": 5.66, "HSE06-D3(BJ)": 7.23}, "band_edges_from_the_vacuum_eV": {"r²SCAN+rVV10": {"highest_filled": -10.51, "lowest_empty": -4.85}, "HSE06-D3(BJ)": {"highest_filled": -11.68, "lowest_empty": -4.45}}, "dipole_e_Å": -0.05}, {"state": "the arriving gas", "is": "a molecule of SiC₂H₇Cl", "lengths_Å": {"Si166–Cl168": 2.07}, "bonded_neighbours_Å": {"Si166": "H167 1.48, C169 1.86, C173 1.86, Cl168 2.07", "Cl168": "Si166 2.07"}, "bader_charges_e": {"Si166": 2.92, "Cl168": -0.8}, "homo_lumo_gap_eV": {"r²SCAN+rVV10": 7.35, "HSE06-D3(BJ)": 7.63}}, {"state": "the adsorbed complex", "is": "a minimum off the path, the lowest that was found with the gas whole, which may lie at another site", "energy_eV": -1.04, "lengths_Å": {"Si166–Cl168": 2.17, "Cl168–Hf30": 2.76, "Cl168–Hf26": 3.72}, "bonded_neighbours_Å": {"Hf26": "F146 1.89, F122 2.04, F120 2.06, F126 2.07, F118 2.07, F125 2.14, F121 2.16", "Hf30": "F148 1.88, F128 2.00, F139 2.04, F117 2.05, F109 2.09, F134 2.13, Cl168 2.76", "Si166": "H167 1.48, C173 1.84, C169 1.84, Cl168 2.17", "Cl168": "Si166 2.17, Hf30 2.76"}, "bader_charges_e": {"Hf26": 2.93, "Hf30": 2.89, "Si166": 2.89, "Cl168": -0.75, "sum over the atoms from the gas": 0.13}, "gap_eV": {"r²SCAN+rVV10": 4.47, "HSE06-D3(BJ)": 5.54}, "dipole_e_Å": 0.63, "other_bonds_since_the_reactants": "Hf30–Cl168 formed"}, {"state": "the path's start", "is": "a minimum", "energy_eV": -0.74, "lengths_Å": {"Cl168–Hf161": 2.69, "Si166–F165": 3.09, "Si166–Cl168": 2.16, "F165–Hf161": 1.9}}, {"state": "the saddle", "is": "a saddle", "energy_eV": -0.2, "lengths_Å": {"Cl168–Hf161": 2.48, "Si166–F165": 1.94, "Si166–Cl168": 2.51, "F165–Hf161": 2.05}, "angles_deg": {"Si166–Cl168–Hf161": 90, "F165–Hf161–Cl168": 71, "Cl168–Si166–F165": 72, "Hf161–F165–Si166": 124}, "imaginary_wavenumber_per_cm": 161, "bonded_neighbours_Å": {"Hf161": "F162 1.89, F165 2.05, F150 2.07, F163 2.13, F144 2.14, F164 2.21, Cl168 2.48", "F165": "Si166 1.94, Hf161 2.05", "Si166": "H167 1.49, C173 1.85, C169 1.85, F165 1.94, Cl168 2.51", "Cl168": "Hf161 2.48, Si166 2.51"}, "bader_charges_e": {"Hf161": 2.86, "F165": -0.81, "Si166": 2.91, "Cl168": -0.65}, "gap_eV": {"r²SCAN+rVV10": 3.29, "HSE06-D3(BJ)": 4.32}, "dipole_e_Å": 0.45}, {"state": "the path's end", "is": "a minimum", "energy_eV": -0.96, "lengths_Å": {"Cl168–Hf161": 2.35, "Si166–F165": 1.69, "Si166–Cl168": 3.54, "F165–Hf161": 2.2}, "bonded_neighbours_Å": {"Hf161": "F162 1.89, F150 2.08, F144 2.13, F163 2.16, F165 2.20, F164 2.23, Cl168 2.35", "F165": "Si166 1.69, Hf161 2.20", "Si166": "H167 1.48, F165 1.69, C173 1.84, C169 1.84", "Cl168": "Hf161 2.35"}, "bader_charges_e": {"Hf161": 2.82, "F165": -0.86, "Si166": 3.0, "Cl168": -0.61}, "gap_eV": {"r²SCAN+rVV10": 4.12, "HSE06-D3(BJ)": 5.2}, "dipole_e_Å": 0.63}, {"state": "the surface after the step", "is": "a minimum", "lengths_Å": {"Cl168–Hf161": 2.33}, "bonded_neighbours_Å": {"Hf161": "F162 1.87, F163 2.07, F150 2.07, F164 2.13, F144 2.15, Cl168 2.33", "Cl168": "Hf161 2.33"}, "bader_charges_e": {"Hf161": 2.81, "Cl168": -0.61}, "gap_eV": {"r²SCAN+rVV10": 3.96, "HSE06-D3(BJ)": 5.06}, "band_edges_from_the_vacuum_eV": {"r²SCAN+rVV10": {"highest_filled": -8.83, "lowest_empty": -4.87}, "HSE06-D3(BJ)": {"highest_filled": -9.52, "lowest_empty": -4.46}}, "dipole_e_Å": -0.07}, {"state": "the leaving gas", "is": "a molecule of SiC₂H₇F", "lengths_Å": {"Si166–F165": 1.61}, "bonded_neighbours_Å": {"F165": "Si166 1.61", "Si166": "H167 1.49, F165 1.61, C169 1.85, C173 1.85"}, "bader_charges_e": {"F165": -0.88, "Si166": 3.03}, "homo_lumo_gap_eV": {"r²SCAN+rVV10": 7.66, "HSE06-D3(BJ)": 8.0}}]}, "structures": {"about": "Positions in Å of the reacting groups and the atoms that hold them, with the vacuum along +z. The minima and saddles are r²SCAN+rVV10's. The slab is periodic in its plane, so two bonded atoms may be printed a cell apart.", "the path's start": "F144 3.43 0.67 18.54; F150 2.20 -2.24 18.25; Hf161 2.96 -1.04 19.76; F162 3.08 0.22 21.16; F163 1.07 -0.14 19.17; F164 4.85 -1.46 18.71; F165 3.81 -2.41 20.78; Si166 1.60 -3.50 22.65; H167 0.30 -3.75 23.32; Cl168 0.91 -2.16 21.10; C169 2.74 -2.54 23.74; H170 3.69 -2.35 23.23; H171 2.31 -1.59 24.03; H172 2.94 -3.12 24.64; C173 2.28 -5.01 21.86; H174 3.18 -4.79 21.29; H175 2.54 -5.74 22.65; H176 1.55 -5.48 21.20", "the saddle": "F144 3.36 0.64 18.48; F150 2.22 -2.23 18.21; Hf161 2.92 -1.03 19.75; F162 3.57 0.14 21.08; F163 1.08 -0.11 19.21; F164 4.83 -1.50 18.74; F165 3.79 -2.62 20.71; Si166 3.08 -3.46 22.31; H167 1.88 -3.86 23.09; Cl168 1.26 -2.06 21.28; C169 4.08 -2.34 23.39; H170 5.09 -2.18 23.00; H171 3.60 -1.37 23.50; H172 4.16 -2.79 24.38; C173 3.79 -5.06 21.74; H174 4.78 -4.97 21.28; H175 3.85 -5.72 22.61; H176 3.12 -5.54 21.02", "the path's end": "F144 3.51 0.80 18.78; F150 2.32 -2.55 18.57; Hf161 3.02 -1.01 19.78; F162 4.30 -0.34 20.98; F163 1.35 -0.29 18.61; F164 4.86 -1.64 18.69; F165 3.64 -2.89 20.73; Si166 3.11 -4.01 21.88; H167 1.68 -4.18 21.54; Cl168 1.34 -0.98 21.41; C169 3.40 -3.19 23.50; H170 4.47 -3.00 23.64; H171 2.88 -2.24 23.57; H172 3.06 -3.83 24.31; C173 4.11 -5.53 21.63; H174 5.17 -5.34 21.75; H175 3.81 -6.27 22.37; H176 3.94 -5.97 20.64", "the deeper bound state": "Hf30 4.25 6.50 17.86; F144 3.36 0.63 18.35; F150 2.22 -2.19 18.15; Hf161 2.94 -0.99 19.66; F162 5.90 5.51 18.94; F163 1.11 -0.11 19.34; F164 4.76 -1.66 18.77; F165 2.32 -2.29 20.86; Si166 6.38 5.32 20.57; H167 6.14 6.68 21.11; Cl168 4.06 0.24 21.31; C169 8.15 4.84 20.48; H170 8.27 3.85 20.02; H171 8.74 5.57 19.94; H172 8.56 4.77 21.49; C173 5.24 4.06 21.26; H174 5.45 3.93 22.33; H175 4.20 4.35 21.16; H176 5.38 3.09 20.79"}, "notes_on_the_results": {"doubts": ["In the adsorbed complex, from which the barrier counts, the gas is bonded to Hf30 and not to the reacting site. It binds there by 1.04 eV in r²SCAN+rVV10, so much of that value may be its release, and not the reaction's own barrier."]}, "run_times": ["search for a molecule's low forms with the learned potential OrbMol-v2, 2 runs (11 atoms): 16 s each on 8 vCPUs (AMD EPYC).", "search for the step's paths with the learned potential PET-MAD and D3(BJ) (176 atoms): 5,930 s on 16 vCPUs (Intel Xeon).", "r²SCAN+rVV10 relaxation, with the learned potential PET-MAD choosing the steps, 25 runs (165 to 176 atoms): 114 to 513 s each on 16 vCPUs (AMD EPYC, AMD EPYC 9755, Intel Xeon, Intel Xeon 6975P-C, Intel Xeon Platinum 8375C).", "r²SCAN+rVV10 single point, with a search for lower electronic states, 31 runs (165 to 176 atoms): 155 to 678 s each on 16 vCPUs (AMD EPYC, AMD EPYC 9755, Intel Xeon, Intel Xeon 6975P-C).", "r²SCAN+rVV10 relaxation of a molecule in the DFT code, with the learned potential PET-MAD choosing the steps, 3 runs (11 atoms): 23 to 49 s each on 8 vCPUs (AMD EPYC, Intel Xeon).", "r²SCAN+rVV10 single point of a molecule in the DFT code, with a search for lower electronic states, 5 runs (11 atoms): 29 to 53 s each on 8 vCPUs (AMD EPYC, Intel Xeon).", "r²SCAN+rVV10 search for saddles and their ends in the DFT code, with the learned potential PET-MAD choosing the steps (176 atoms): 5,234 s on 16 vCPUs (Intel Xeon).", "rev-vdW-DF2 single point of a molecule in the DFT code, with a search for lower electronic states, 4 runs (11 atoms): 20 to 28 s each on 8 vCPUs (AMD EPYC).", "RPBE single point of a molecule in the DFT code, with a search for lower electronic states, 4 runs (11 atoms): 12 to 15 s each on 8 vCPUs (AMD EPYC).", "HSE06-D3(BJ) single point of a molecule in the DFT code, with a search for lower electronic states, 4 runs (11 atoms): 26 to 35 s each on 8 vCPUs (AMD EPYC).", "ωB97M-V single point of a molecule in the DFT code, with a search for lower electronic states, 2 runs (11 atoms): 77 to 90 s each on 8 vCPUs (AMD EPYC).", "rev-vdW-DF2 single point, with a search for lower electronic states, 5 runs (165 to 176 atoms): 122 to 256 s each on 16 vCPUs (AMD EPYC, AMD EPYC 9755, Intel Xeon).", "RPBE single point, with a search for lower electronic states, 5 runs (165 to 176 atoms): 95 to 253 s each on 16 vCPUs (AMD EPYC, AMD EPYC 9755, Intel Xeon).", "HSE06-D3(BJ) single point, with a search for lower electronic states (165 atoms): 23 s on one H200.", "ωB97M-V single point, with a search for lower electronic states (165 atoms): 68 s on one H200.", "rev-vdW-DF2 single points on 4 structures in the DFT code, with a search for lower electronic states, 2 runs (176 atoms): 522 to 1,245 s each on 16 vCPUs (AMD EPYC, AMD EPYC 9755).", "RPBE single points on 4 structures in the DFT code, with a search for lower electronic states, 2 runs (176 atoms): 420 to 736 s each on 16 vCPUs (AMD EPYC, AMD EPYC 9755).", "HSE06-D3(BJ) single points on 4 structures in the DFT code, with a search for lower electronic states (176 atoms): 100 s on one H200.", "ωB97M-V single points on 4 structures in the DFT code, with a search for lower electronic states (176 atoms): 363 s on one H200.", "r²SCAN+rVV10 force constants by finite differences in the DFT code, 9 runs (165 to 176 atoms): 629 to 4,474 s each on 16 vCPUs (AMD EPYC, AMD EPYC 9755, Intel Xeon).", "r²SCAN+rVV10 force constants by finite differences in the DFT code, 2 runs (11 atoms): 236 to 246 s each on 8 vCPUs (AMD EPYC).", "search for bound states with the learned potential PET-MAD and D3(BJ), 2 runs (176 atoms): 564 to 687 s each on 16 vCPUs (AMD EPYC, Intel Xeon 6975P-C).", "HSE06-D3(BJ) single point, with a search for lower electronic states, 4 runs (165 to 176 atoms): 26 to 30 s each on one H100.", "ωB97M-V single point, with a search for lower electronic states, 4 runs (165 to 176 atoms): 86 to 122 s each on one H100.", "r²SCAN+rVV10 search for a saddle and its ends in the DFT code, with the learned potential PET-MAD choosing the steps (176 atoms): 1,748 s on 16 vCPUs (AMD EPYC 9755).", "HSE06-D3(BJ) single points on 4 structures in the DFT code, with a search for lower electronic states (176 atoms): 122 s on one H100.", "ωB97M-V single points on 4 structures in the DFT code, with a search for lower electronic states (176 atoms): 414 s on one H100.", "search for low forms with the learned potential PET-MAD and D3(BJ), 3 runs (160 to 165 atoms): 2,522 to 6,063 s each on 16 vCPUs (AMD EPYC).", "search for low forms with the learned potential PET-MAD and D3(BJ) (165 atoms): 3,298 s on 32 vCPUs (AMD EPYC).", "r²SCAN+rVV10 relaxation of a molecule in the DFT code, with the learned potential OrbMol-v2 choosing the steps, 2 runs (11 atoms): 19 to 21 s each on 16 vCPUs (AMD EPYC).", "a run of the DFT code that needed more memory, 2 runs (11 atoms): 24 to 42 s each on 8 vCPUs (AMD EPYC).", "ωB97M-V single point of a molecule in the DFT code, with a search for lower electronic states (11 atoms): 19 s on one H100.", "ωB97M-V single point of a molecule in the DFT code, with a search for lower electronic states (11 atoms): 17 s on one H200."]}